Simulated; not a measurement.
{"formula": "BaAu2P4", "space_group": "Fddd", "property": "point defect", "of": {"defect": "Au vacancy"}, "method": {"name": "r²SCAN supercell at one k-point, searched from several starting structures in PBEsol, corrected for its size, and set against HSE06's band edges", "program": "VASP 6.6.1, with our DFT code for the band edges and the permittivity, and pydefect 0.10.1 for the correction", "known_error": "This sort of defect wasn't checked systematically, but donors' levels deeper than 0.1 eV were 0.4 eV from measured ones on average, and anion vacancies' 0.6 eV; formation energies were 0.5 eV off for Schottky and Frenkel pairs, nearly all in halides, and a like calculation of neutral oxygen vacancies was 0.8 eV off."}, "notes": ["Charges from +3 to −1 were calculated, in a supercell of 56 atoms whose images lie 11.1 Å apart. There, at one mean-value k-point, away from Γ, VASP relaxed 15 defect structures with PBEsol, and then, with r²SCAN, the best at each charge that the defect held. A relaxation stops, often at its first step in the second functional, once it is predicted to gain under 4 meV more in the first or 8 meV in the second, and that gain is counted. One that runs out of steps may have up to 50 meV left. The size correction (after Kumagai and Oba) uses a static permittivity of 14 to 24 by axis."], "caution": "Some of these results are doubtful; see the notes after them.", "structure": {"origin_choice": 2, "cell": {"a": 6.456, "b": 9.061, "c": 22.313}, "sites": [["Ba", "8a", 0.125, 0.125, 0.125], ["Au", "16g", 0.125, 0.125, 0.2892], ["P", "32h", 0.0638, 0.0116, 0.546]], "relaxed_in": "r²SCAN", "starting_structure": "a measured one from the Crystallography Open Database"}, "values": {"host_band_gap_eV": 0.69, "stable_charges": [0, -1], "transition_levels": [{"charges": "0/-1", "above_valence_band_eV": 0.08, "below_conduction_band_eV": 0.6}], "formation_energy_with_fermi_level_at_valence_band_top_eV": {"0": 1.03, "-1": 1.11}, "formation_energy_with_fermi_level_in_mid_gap_eV": 0.77, "growth_for_these_energies": {"favours_the_defect": "most", "chemical_potentials_from_elements_at_0_K_eV": {"Au": -0.31}, "in_equilibrium_with": ["solid BaP₃ from the Materials Project", "solid Ba₃P₁₄ from the Materials Project"]}, "opposite_growth": {"chemical_potentials_from_elements_at_0_K_eV": {"Au": 0.0}, "in_equilibrium_with": ["elemental Au"], "adds_to_formation_energy_eV": 0.31}, "unpaired_electrons": {"0": 1, "-1": 0}}, "ground_state": {"method": "r²SCAN", "program": "our DFT code", "energy_above_hull_meV_per_atom": 0, "magnetic_order": "none"}, "notes_on_the_results": {"notes": ["Aligned by the mean electrostatic potential, HSE06's valence-band top lies 0.24 eV below r²SCAN's, and its conduction-band bottom 0.01 eV below r²SCAN's, whose gap is 0.46 eV with the supercell's settings. These values leave out spin–orbit coupling, which widens the ground state's gap by 0.05 eV. Unless it is said below, a deep level stays put while those edges move, so its depth changes by that edge's shift.", "No positive state was found to be stable in the gap (though the crossing (+1/0) lies only 0.26 eV inside the valence band).", "At a charge of 0, with one unpaired electron and 44% of the atoms' spin on two P, its 2 nearest P (at first 2.36 Å away) move about 0.1 Å inwards. At a charge of −1, its 2 nearest P (at first 2.36 Å away) move about 0.1 Å inwards.", "These numbers aren't settled, and are only for information. With the Fermi level at the valence-band top, the formation energy came out at 1.29 eV at a charge of +1.", "The remaining notes are on the crystal's structure and ground state.", "In r²SCAN, a gap as narrow as this crystal's is often half the real one, or less."]}, "run_times": {"this_property": ["Our DFT code, r²SCAN single point (14 atoms, 32 k-points): 8 s on 4 vCPUs (AMD EPYC).", "Our DFT code, HSE06 single point with band energies (14 atoms, 63 k-points, bands at 5 k-points): 3.9 min on 16 vCPUs (AMD EPYC).", "Our DFT code, r²SCAN single point with band energies (14 atoms, 72 k-points, bands at 4 k-points): 14 s on 4 vCPUs (AMD EPYC).", "Our DFT code, r²SCAN DFPT Γ-point phonons, permittivity and Born charges with their ground state (14 atoms, 96 k-points, 280-point k-mesh for the density and further k-points of its own for the field's response): 2.0 min on 16 vCPUs (AMD EPYC).", "Our DFT code, r²SCAN DFPT Γ-point phonons with their ground state (14 atoms, 297 k-points): 1.8 min on 16 vCPUs (AMD EPYC).", "pydefect, finite-size charge corrections, 14 runs: 2 to 3 s each on 4 vCPUs (AMD EPYC), summing to 34 s.", "Its runs, timed or not, include those on the perfect crystal, and any on an element, but not those behind its hull of competing phases."]}}